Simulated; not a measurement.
{"formula": "Rb2NaIrH6", "space_group": "Fm-3m", "property": "orbital make-up of the electronic states", "method": {"name": "r²SCAN, with Löwdin's projections of the states", "program": "our DFT code", "known_error": "In our tests on 61 crystals, our DFT code and VASP agreed within 0.05 eV on a centre and 1 point on a share nine times in ten, but another choice of orbitals often changes a share by 10 to 60% of itself, and typically moves a centre by 0.1 eV, or by 0.3 for an early metal's d and 0.7 for a metal's p."}, "notes": ["Our DFT code projects the states on free atoms' orbitals, made orthogonal by Löwdin's method, and our own script averages over energy, so counts and shares are approximate.", "A shell's centre is the mean energy of the middle 80% of its filled states, over all its element's atoms, and its marks are the means around their 10% and 90% points. Its count includes its share of the bonds, so a formally empty shell has one too.", "Energies are from the valence-band top, and states are counted down to −12 eV, or −17 for Rb 4p. A shell may have gaps between its marks, so its centre is a mean and needn't be a level. Weight in a distant band can pull a mark far out, and the centre too.", "The shares of the highest filled and the lowest empty state are means over any states that are degenerate with them. Those within 0.3 eV can differ, since a flatter band nearby can outweigh that state.", "These states are calculated without spin–orbit coupling, which would split Ir 5d and Rb 4p.", "The remaining notes are on the crystal's structure and ground state.", "The gap in r²SCAN is typically 20 to 30% too narrow, by our tests.", "With spin–orbit coupling a gap in r²SCAN is usually too narrow, so it needn't be nearer the real one than the gap without."], "caution": "Some of these results are doubtful; see the notes after them.", "values": {"filled_shells": {"Rb 4p": {"electrons_per_atom": 6.0, "centre_eV": -9.95, "lower_mark_eV": -10.2, "upper_mark_eV": -9.7}, "Ir 5d": {"electrons_per_atom": 8.1, "centre_eV": -0.94, "lower_mark_eV": -3.9, "upper_mark_eV": 0.0}, "H 1s": {"electrons_per_atom": 1.3, "centre_eV": -2.35, "lower_mark_eV": -4.9, "upper_mark_eV": -1.1}}, "shares_within_0.3_eV_of_the_valence_band_top_percent": {"Ir 5d": 97, "H 1s": 1, "the rest": 3}, "shares_within_0.3_eV_of_the_conduction_band_bottom_percent": {"Ir 5d": 26, "H 1s": 14, "the rest": 60}, "shares_of_the_highest_filled_state_percent": {"Ir 5d": 98, "the rest": 2}, "shares_of_the_lowest_empty_state_percent": {"Ir 5d": 27, "H 1s": 10, "the rest": 62}}, "structure": {"cell": {"a": 8.301}, "sites": [["Rb", "8c", 0.25, 0.25, 0.25], ["Na", "4a", 0, 0, 0], ["Ir", "4b", 0.5, 0.5, 0.5], ["H", "24e", 0.2964, 0, 0]], "relaxed_in": "r²SCAN", "starting_structure": "a calculated one from the Alexandria database"}, "ground_state": {"method": "r²SCAN", "program": "our DFT code", "energy_above_hull_meV_per_atom": 26, "magnetic_order": "none"}, "notes_on_the_results": {"notes": ["The highest energy at which Rb 4p holds most of the states is −9.71 eV, and the next band begins 4.00 eV above that.", "The rest of the states lies in shells that aren't named, such as most elements' outer s, or in no orbital, as between the atoms. At the conduction-band bottom it is so large that the named shells are a poor description. Most metals' empty p shells aren't projected on, so their neighbours' counts and shares take in part of that weight."]}, "run_times": {"this_property": ["Our DFT code, r²SCAN single point with density of states (10 atoms, 6×6×6 k-mesh, 12×12×12 k-mesh for the density of states): 6 s on 16 vCPUs (Intel Xeon)."]}}